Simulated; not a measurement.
{"formula": "V2O2F3", "space_group": "Cc", "property": "a calculation that gave no result", "of": {"calculation": "a fit to the energies of spin orders", "settings": {"transition": "Néel"}}, "method": {"name": "a fit to the energies of spin orders, for the crystal as relaxed in r²SCAN+U (U = 1 eV on V)", "program": "The DFT code for the ground state"}, "notes": ["The remaining notes are on the crystal's structure and ground state.", "In our tests on five chlorides and bromides, the gap in r²SCAN with a U was up to 1.5 eV too narrow. We have tested no fluoride, whose gap may be several eV too narrow.", "r²SCAN+U can choose the wrong magnetic order, or give one to a crystal that really has none."], "caution": "The crystal's structure or ground state is in some doubt; see the notes after the results.", "structure": {"cell": {"a": 9.677, "b": 5.036, "c": 7.126, "beta": 110.75}, "sites": [["V", "4a", 0, 0.0128, 0], ["V", "4a", 0.0907, 0.4866, 0.2395], ["O", "4a", 0.0036, 0.1676, 0.2675], ["O", "4a", 0.0794, 0.3133, 0.9754], ["F", "4a", 0.1736, 0.1841, 0.656], ["F", "4a", 0.2947, 0.389, 0.3687], ["F", "4a", 0.4174, 0.1865, 0.0814]], "relaxed_in": "r²SCAN+U (U = 1 eV on V)", "starting_structure": "a calculated one from the Alexandria database"}, "ground_state": {"method": "r²SCAN+U", "program": "dft", "energy_above_hull_meV_per_atom": 40, "magnetic_order": "antiferromagnetic"}, "notes_on_the_results": {"notes": ["The calculation in r²SCAN+U (U = 1 eV on V) gave no ordering temperature. The couplings were to be fitted to the energies of collinear orders. 13 runs were made, in cells of up to 28 atoms, of which 3 are left out, for moments that changed their sizes or directions. The k-meshes have 60 to 120 points. That leaves too few to fix the couplings, so there are no values. Spins that turn over or change size with their order don't follow a Heisenberg model.", "The remaining notes are on the crystal's structure and ground state.", "Another structure of this formula, one built by analogy with a form of Nb₂O₂F₃, in space group C2/c, lies 29 meV per atom below the crystal."]}, "run_times": {"this_calculation": ["r²SCAN+U single point, 11 runs (spin-polarised): from 17 s (28 atoms, 60 k-points) to 35 s (28 atoms, 72 k-points) on 16 vCPUs, summing to 4.8 min.", "r²SCAN+U single point, 2 runs (14 atoms, 120 k-points, spin-polarised): 33 to 35 s each on 4 vCPUs (AMD EPYC).", "Together these used 82 vCPU-minutes."]}}